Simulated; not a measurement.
{"material": "amorphous SiO₂/largely crystalline HfO₂ with an oxide layer of 75% Zr and 25% Ta", "family": "dipole layers between amorphous silica and largely crystalline hafnia", "design": {"dopant": "Zr", "codopant": "Ta", "share": 25}, "added_cations_1e14_per_cm2": {"Ta": 1.81, "Zr": 5.44}, "method": "Learned potentials made this structure. NEP89 quenched the two films, and PET-MAD relaxed them, and then, with every mass set to 25 u, melted the middle of the stack at 5000 K, held it at 3200 K for 4.5 ps, cooled it to 1400 K in 9 ps and then to 100 K, and relaxed it. r²SCAN at 500 eV (PAW, Γ point, dipole correction) then relaxed it for up to 12 steps, towards 0.12 eV/Å. Atoms tagged 0 stayed where the potentials put them, and those tagged 2 moved as one body. The undoped stacks' and crystalline oxides' values were calculated beforehand in the DFT code, with the same PAW files. A threshold shift is the vacuum step of a blank, which is the same stack with a layer of HfO₂, less this stack's.", "check_against_measurements": "This method missed its check: for six elements, differences between mean shifts were 0.32 V off, where 0.25 was allowed and predicting no change gives 0.44. That supports a large change's direction, and not its size. The other quantities are unchecked. No measured shift was compared for Zr.", "limits": "There is no silicon channel, gate metal or fixed charge, and the layer was put at the interface by hand. The potentials have no explicit long-range electrostatics. PET-MAD's energies favour large dipoles more than r²SCAN's do, so it probably exaggerates differences between layers. The slab's free faces can set its gap. The melt's height is fixed by an assumed volume for each oxide, which the added thickness mostly repeats.", "note": "This is one small glass. Its step scatters from glass to glass by 0.6 to 1.2 V, depending on the layer, so only the mean of many is a prediction. A state's shares are as the DFT code divides it among the atoms, and another division would give other shares.", "zero_of_the_shifts": "The blank only adds HfO₂ to HfO₂, which should shift nothing, yet its vacuum step lies 0.26 ± 0.05 V from that of the stack with no layer, for an unknown cause. So the zero of these shifts is unsure by about that much, and those from the blank were mostly more negative than the measured ones. This layer's mean shift is negative from the blank and positive from the stack with no layer, so the calculation doesn't show which way it moves a threshold.", "threshold_shift_of_all_cells_V": {"mean": -0.126, "standard_error": 0.059, "cells": 127, "mean_from_the_stack_with_no_layer": 0.139}, "r2SCAN": {"vacuum_step_hafnia_less_silica_eV": -1.62, "slab_gap_eV": 4.242, "highest_filled_state_shares": {"O": 0.96, "Si": 0.01, "Hf": 0.02, "Ta": 0.01, "Zr": 0.01}, "lowest_empty_state_shares": {"O": 0.33, "Si": 0.0, "Hf": 0.03, "Ta": 0.53, "Zr": 0.11}, "threshold_shift_V": -0.157, "largest_force_left_eV_per_angstrom": 0.099, "dopants": {"Ta": {"effective_coordination_number": 4.23, "oxygen_bond_angstrom": 1.894, "share_of_its_oxygens_on_Si": 0.25, "share_of_its_oxygens_on_Hf": 0.25}, "Zr": {"effective_coordination_number": 5.43, "oxygen_bond_angstrom": 2.086, "share_of_its_oxygens_on_Si": 0.44, "share_of_its_oxygens_on_Hf": 0.41}}, "Si_O_Si_bridges": 40, "oxygens_on_one_Si": 16, "O_O_bonds": 0}, "structure_from_the_learned_potentials": {"cell_angstrom": [10.5, 10.5, 30.0], "elements": "O O Si O Si Si Si O O O O Si O O O O O O O Si O Si O Si O Si Si O O Si O Si O O O O O Si O O Si O Si Si O O Si O O O O Si Si O O O Si O Si O O O O O O O O Si O Si Si O O O O O Hf O O Hf Hf Hf O O Hf O O O O O Hf O O Hf Hf Hf Hf O O O O O Hf O Hf O O O Hf O O O O O O O Hf Hf Hf Hf Hf O Hf Hf O O O O O O Hf O O Hf O O O Hf O O Hf O O O O O O O O O Ta O Zr O O Zr O O O Zr O O Zr O Ta O O Zr Zr", "tags": "1010111001001001011010101001001001000011101110100000010011100111011000101121211111112112222112121211112112212112222211111121211111112111122111111111111111111111111111111", "positions_angstrom": [[3.913, 1.604, 10.164], [4.858, 1.587, 7.758], [5.219, 7.168, 9.532], [4.294, 5.002, 6.836], [2.541, 0.208, 14.903], [5.353, 2.026, 10.872], [0.823, 4.79, 12.716], [9.667, 4.363, 6.241], [8.791, 8.791, 8.384], [1.887, 9.297, 14.354], [9.619, 6.216, 7.904], [8.195, 3.984, 6.862], [4.726, 6.674, 10.984], [8.882, 0.385, 5.29], [7.023, 5.058, 6.505], [9.641, 8.816, 14.208], [2.601, 3.229, 6.025], [5.001, 2.61, 12.329], [8.663, 3.079, 11.144], [2.325, 1.642, 6.126], [1.763, 2.063, 18.116], [7.65, 1.052, 6.135], [10.402, 3.507, 13.234], [9.894, 7.629, 8.641], [6.279, 3.16, 10.096], [5.708, 5.776, 7.093], [1.197, 8.036, 6.365], [0.073, 5.162, 11.309], [0.794, 8.129, 7.962], [0.125, 5.529, 6.81], [6.134, 8.521, 9.798], [8.999, 10.402, 8.39], [2.305, 1.253, 7.729], [5.024, 8.15, 16.939], [0.942, 1.291, 5.383], [7.701, 0.554, 7.687], [5.988, 5.991, 8.681], [3.509, 1.893, 8.636], [6.168, 0.615, 10.813], [7.84, 9.442, 11.73], [4.196, 7.713, 12.13], [0.524, 9.231, 5.512], [6.327, 9.532, 11.09], [7.955, 1.388, 16.367], [0.025, 9.494, 11.794], [8.339, 3.732, 8.458], [9.04, 2.726, 12.687], [3.242, 3.494, 8.645], [4.696, 9.592, 7.202], [5.389, 7.23, 6.432], [7.774, 2.646, 6.082], [4.857, 0.524, 6.5], [4.173, 8.086, 7.109], [8.006, 5.393, 10.44], [3.883, 7.493, 8.603], [3.593, 0.827, 5.517], [7.775, 3.818, 10.003], [6.72, 8.272, 15.075], [9.29, 6.132, 11.083], [1.544, 5.079, 7.47], [6.196, 0.616, 5.602], [9.221, 1.105, 12.582], [6.908, 0.428, 15.654], [9.918, 7.338, 10.208], [0.556, 6.672, 5.744], [9.184, 0.369, 9.939], [2.663, 8.102, 11.828], [10.387, 0.167, 5.87], [2.803, 8.039, 6.249], [2.924, 4.26, 7.24], [9.206, 10.366, 11.503], [10.269, 0.291, 7.48], [5.002, 2.681, 21.368], [8.543, 0.985, 21.907], [6.067, 4.424, 22.887], [7.715, 9.73, 20.349], [1.792, 6.17, 23.864], [5.022, 6.165, 21.401], [9.846, 2.697, 19.141], [1.561, 6.119, 20.279], [6.401, 6.18, 18.485], [3.497, 0.823, 17.964], [4.55, 4.417, 15.066], [8.466, 7.92, 21.902], [9.477, 0.921, 23.641], [7.401, 2.345, 20.226], [10.01, 9.658, 19.15], [6.065, 0.923, 22.894], [8.263, 2.671, 23.988], [3.122, 7.922, 23.825], [6.955, 6.176, 22.268], [0.546, 8.041, 16.47], [0.845, 6.209, 13.536], [1.792, 9.667, 23.867], [4.072, 7.932, 21.98], [6.955, 2.672, 22.269], [1.455, 2.711, 20.077], [8.261, 6.166, 23.984], [7.571, 6.252, 20.293], [0.54, 0.912, 20.59], [4.442, 2.852, 17.835], [8.728, 9.39, 16.677], [9.479, 4.422, 23.629], [9.481, 1.398, 15.896], [6.341, 2.375, 18.458], [3.118, 0.92, 23.815], [0.04, 2.664, 22.925], [1.418, 4.494, 17.277], [6.955, 9.674, 22.272], [8.44, 4.329, 21.827], [2.585, 6.202, 22.041], [8.26, 9.668, 23.994], [0.04, 6.169, 22.928], [0.039, 9.667, 22.937], [6.064, 7.923, 22.895], [0.752, 4.417, 24.701], [4.012, 4.406, 21.918], [4.024, 0.926, 21.932], [6.617, 9.447, 16.986], [8.864, 4.368, 19.824], [3.426, 4.366, 16.792], [0.384, 7.798, 20.546], [9.477, 7.922, 23.637], [8.834, 8.067, 19.857], [3.12, 4.423, 23.813], [3.095, 7.837, 20.094], [2.451, 9.547, 18.286], [2.491, 9.644, 21.954], [6.534, 5.652, 16.562], [2.384, 3.101, 15.508], [3.319, 7.612, 17.986], [5.007, 9.676, 21.429], [0.752, 0.922, 24.71], [9.05, 0.855, 19.892], [6.916, 5.909, 14.045], [7.065, 4.288, 18.742], [7.916, 0.999, 18.006], [1.791, 2.669, 23.862], [0.751, 7.916, 24.709], [7.318, 8.011, 18.367], [1.448, 9.584, 20.097], [2.843, 4.369, 20.159], [5.463, 0.384, 18.203], [2.489, 2.63, 21.98], [7.189, 2.845, 16.545], [3.68, 0.179, 16.043], [9.681, 4.167, 16.246], [7.96, 3.213, 13.804], [1.181, 0.606, 15.813], [9.012, 6.407, 15.46], [8.137, 7.398, 14.161], [5.213, 9.004, 12.148], [0.096, 6.033, 16.972], [4.461, 5.955, 18.506], [9.43, 6.034, 18.589], [7.84, 4.478, 15.355], [8.862, 6.89, 12.457], [0.335, 4.541, 20.487], [2.919, 1.222, 13.728], [0.654, 2.671, 16.481], [4.286, 7.055, 13.583], [3.104, 0.975, 20.039], [3.606, 3.123, 13.654], [2.329, 4.211, 12.644], [10.302, 9.58, 15.808], [3.295, 6.365, 16.267], [1.583, 6.664, 18.353], [1.03, 8.195, 12.899], [5.145, 6.648, 15.268]]}, "structure_after_r2SCAN": {"cell_angstrom": [10.5, 10.5, 30.0], "elements": "O O Si O Si Si Si O O O O Si O O O O O O O Si O Si O Si O Si Si O O Si O Si O O O O O Si O O Si O Si Si O O Si O O O O Si Si O O O Si O Si O O O O O O O O Si O Si Si O O O O O Hf O O Hf Hf Hf O O Hf O O O O O Hf O O Hf Hf Hf Hf O O O O O Hf O Hf O O O Hf O O O O O O O Hf Hf Hf Hf Hf O Hf Hf O O O O O O Hf O O Hf O O O Hf O O Hf O O O O O O O O O Ta O Zr O O Zr O O O Zr O O Zr O Ta O O Zr Zr", "tags": "1010111001001001011010101001001001000011101110100000010011100111011000101121211111112112222112121211112112212112222211111121211111112111122111111111111111111111111111111", "positions_angstrom": [[3.882, 1.535, 10.15], [4.858, 1.587, 7.758], [5.198, 7.133, 9.535], [4.294, 5.002, 6.836], [2.488, -0.215, 14.91], [5.323, 1.912, 10.868], [0.764, 4.55, 12.585], [9.667, 4.363, 6.241], [8.791, 8.791, 8.384], [1.778, 8.901, 14.369], [9.619, 6.216, 7.904], [8.195, 3.984, 6.862], [4.726, 6.588, 10.973], [8.882, 0.385, 5.29], [7.023, 5.058, 6.505], [9.617, 8.385, 14.195], [2.601, 3.229, 6.025], [4.953, 2.419, 12.346], [8.575, 2.92, 11.099], [2.325, 1.642, 6.126], [1.699, 1.557, 18.124], [7.65, 1.052, 6.135], [10.24, 3.402, 13.176], [9.894, 7.629, 8.641], [6.216, 3.059, 10.073], [5.708, 5.776, 7.093], [1.197, 8.036, 6.365], [0.04, 4.975, 11.17], [0.794, 8.129, 7.962], [0.125, 5.529, 6.81], [6.105, 8.473, 9.802], [8.999, 10.402, 8.39], [2.305, 1.253, 7.729], [4.973, 7.618, 16.975], [0.942, 1.291, 5.383], [7.701, 0.554, 7.687], [5.988, 5.991, 8.681], [3.509, 1.893, 8.636], [6.139, 0.51, 10.835], [7.851, 9.316, 11.67], [4.215, 7.589, 12.158], [0.524, 9.231, 5.512], [6.321, 9.434, 11.114], [7.895, 0.867, 16.326], [0.018, 9.332, 11.756], [8.339, 3.732, 8.458], [8.957, 2.526, 12.623], [3.242, 3.494, 8.645], [4.696, 9.592, 7.202], [5.389, 7.23, 6.432], [7.774, 2.646, 6.082], [4.857, 0.524, 6.5], [4.173, 8.086, 7.109], [7.933, 5.276, 10.43], [3.883, 7.493, 8.603], [3.593, 0.827, 5.517], [7.712, 3.714, 9.977], [6.678, 7.781, 15.119], [9.262, 5.974, 11.011], [1.544, 5.079, 7.47], [6.196, 0.616, 5.602], [9.257, 0.94, 12.542], [6.834, -0.095, 15.638], [9.882, 7.24, 10.202], [0.556, 6.672, 5.744], [9.209, 0.321, 9.938], [2.686, 7.99, 11.854], [10.387, 0.167, 5.87], [2.803, 8.039, 6.249], [2.924, 4.26, 7.24], [9.216, 10.221, 11.463], [10.269, 0.291, 7.48], [4.878, 2.076, 21.348], [8.404, 0.412, 21.879], [5.931, 3.819, 22.862], [7.611, 9.14, 20.335], [1.656, 5.565, 23.839], [4.893, 5.559, 21.383], [9.75, 2.123, 19.12], [1.464, 5.537, 20.243], [6.298, 5.649, 18.441], [3.418, 0.299, 17.958], [4.438, 3.994, 15.02], [8.332, 7.309, 21.885], [9.341, 0.317, 23.617], [7.308, 1.827, 20.18], [9.913, 9.074, 19.144], [5.93, 0.318, 22.869], [8.127, 2.066, 23.963], [2.986, 7.317, 23.8], [6.819, 5.571, 22.244], [0.512, 7.517, 16.432], [0.874, 5.963, 13.381], [1.656, 9.062, 23.842], [3.944, 7.325, 21.966], [6.82, 2.068, 22.244], [1.332, 2.148, 20.069], [8.125, 5.561, 23.959], [7.426, 5.678, 20.266], [0.425, 0.333, 20.577], [4.367, 2.328, 17.78], [8.699, 8.894, 16.64], [9.343, 3.817, 23.604], [9.422, 0.918, 15.873], [6.261, 1.852, 18.388], [2.982, 0.315, 23.79], [-0.095, 2.059, 22.9], [1.357, 3.995, 17.319], [6.82, 9.069, 22.247], [8.304, 3.751, 21.803], [2.458, 5.603, 22.019], [8.125, 9.063, 23.97], [-0.096, 5.564, 22.903], [-0.096, 9.063, 22.912], [5.929, 7.319, 22.871], [0.616, 3.812, 24.676], [3.882, 3.799, 21.906], [3.897, 0.321, 21.915], [6.566, 8.929, 16.986], [8.743, 3.787, 19.806], [3.355, 3.888, 16.786], [0.284, 7.212, 20.558], [9.342, 7.317, 23.612], [8.752, 7.47, 19.851], [2.984, 3.819, 23.788], [2.996, 7.259, 20.07], [2.365, 9.015, 18.272], [2.367, 9.049, 21.936], [6.44, 5.145, 16.516], [2.282, 2.659, 15.493], [3.228, 7.094, 17.958], [4.883, 9.068, 21.406], [0.616, 0.317, 24.686], [8.944, 0.274, 19.871], [6.886, 5.475, 14.018], [6.988, 3.763, 18.656], [7.835, 0.453, 17.967], [1.655, 2.064, 23.837], [0.615, 7.311, 24.684], [7.28, 7.45, 18.319], [1.347, 9.009, 20.074], [2.729, 3.783, 20.135], [5.376, -0.13, 18.2], [2.368, 2.04, 21.966], [7.128, 2.324, 16.492], [3.639, -0.331, 16.027], [9.606, 3.674, 16.273], [7.846, 2.834, 13.759], [1.153, 0.161, 15.867], [8.996, 5.91, 15.429], [8.104, 6.949, 14.18], [5.244, 8.868, 12.196], [0.02, 5.529, 16.99], [4.357, 5.387, 18.463], [9.349, 5.503, 18.613], [7.78, 4.013, 15.35], [8.827, 6.627, 12.431], [0.212, 3.974, 20.475], [2.859, 0.801, 13.73], [0.574, 2.186, 16.508], [4.302, 6.848, 13.578], [2.995, 0.387, 20.026], [3.465, 2.738, 13.622], [2.208, 3.823, 12.556], [10.297, 9.086, 15.809], [3.212, 5.885, 16.237], [1.482, 6.175, 18.34], [0.968, 7.944, 12.792], [5.068, 6.187, 15.229]]}, "run_times": ["melt and quench of 2 cells with the learned potential PET-MAD, 64 runs (169 atoms): 3,575 to 5,745 s each on 4 vCPUs (AMD EPYC).", "r²SCAN relaxation, 128 runs (169 atoms): 101 to 1,097 s each on 16 vCPUs (AMD EPYC, Intel Xeon).", "HSE06 single point, 4 runs (169 atoms): 649 to 826 s each on 16 vCPUs (AMD EPYC, Intel Xeon)."]}